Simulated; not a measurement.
{"formula": "ZrO2", "space_group": "P4_2/nmc", "property": "relaxed structure and ground state", "method": {"name": "LDA", "program": "dft", "in_general": "The crystal is relaxed with density functional theory in a plane-wave PAW code, using LDA, the local density approximation, with spin. DFT starts from a learned potential's guess (PET-MAD or PET-OMat) where that lies near the starting structure, and from the starting structure too where the guess goes far. A few collinear magnetic orders are tried wherever a moment survives, and the relaxation keeps the starting symmetry unless such an order lowers it. All this is at 0 K, for perfectly ordered crystals, without zero-point energy, spin–orbit coupling, a Hubbard U or long-range dispersion forces.", "caveats": ["Its PAW files were made for PBE, and in tests two programs' LDA formation energies typically differed by 0.01 eV per atom, and by 0.02 in oxides."]}, "values": {"volume_Å3_per_atom": 10.78, "density_g_per_cm3": 6.33, "formation_energy_eV_per_atom": -3.803, "band_gap_eV": 3.98, "least_direct_gap_eV": 4.1, "magnetic_order": "none"}, "structure": {"origin_choice": 2, "cell": {"a": 3.557, "c": 5.112}, "sites": [["Zr", "2a", 0.75, 0.25, 0.75], ["O", "4d", 0.25, 0.25, 0.0431]], "relaxed_in": "LDA", "starting_structure": "a calculated one from the Materials Project", "before_relaxation": {"space_group": "P4_2/nmc", "origin_choice": 2, "cell": {"a": 3.6, "c": 5.225}, "sites": [["Zr", "2a", 0.75, 0.25, 0.75], ["O", "4d", 0.25, 0.25, 0.0518]]}}, "measured": ["Measured at an unlisted temperature, in space group Fm-3m: a = 5.090 Å (Katz, Journal of the American Ceramic Society 54, 531, 1971; COD 1521753). The relaxed volume is 1.9% smaller. The relaxed crystal is less symmetric than the measured one: its cell's shape differs by strains of up to 1.1%, and its atoms are displaced by up to 0.22 Å. The measured crystal has half as many atoms in its primitive cell."], "notes_on_the_results": {"notes": ["Relaxed ZrO₂: space group P4_2/nmc, 6 atoms in the primitive cell, 10.78 Å³ per atom, 6.33 g/cm³", "Neighbours: Zr has 8 O (4 at 2.07 and 4 at 2.33 Å) [distorted ZrO₈ cube]. O has 4 Zr (2 at 2.07 and 2 at 2.33 Å, the nearest two 119° apart). The shortest Zr–Zr distance is 3.56 Å.", "Formation energy: −3.803 eV per atom, from ω-Zr (space group P6/mmm; LDA puts this form 15 meV per atom lower than hcp Zr) and O₂ molecules.", "Magnetism: no moments survive from a start with parallel spins.", "Band gap (LDA): 3.98 eV, indirect, from A to Γ. The least direct gap is 4.10 eV, at Γ."]}, "run_times": {"this_calculation": ["LDA single point, 2 runs (6 atoms): 2 s (150 k-points, spin-polarised) and 5 s (576 k-points) on 4 vCPUs.", "LDA relaxation (6 atoms, 150 k-points, 7 steps): 4 s on 4 vCPUs (AMD EPYC).", "LDA single point with band energies, 2 runs (6 atoms, 150 k-points): 1 s (bands at 16 k-points) and 2 s (bands at 90 k-points) on 4 vCPUs (AMD EPYC).", "Together these used 56 vCPU-seconds."]}}